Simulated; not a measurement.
{"formula": "MgNi4O8", "space_group": "R-3m", "property": "phonon spectrum", "method": {"name": "harmonic phonons by finite displacements in r²SCAN+U", "program": "The DFT code for the forces and phonopy 4.13 for the interpolation, with our own scripts for the force constants and sums", "known_error": "In our tests of r²SCAN on magnetic insulators, mostly with a U, the highest optical frequency at Γ, without any longitudinal shift, was typically 1% from the measured one and at worst 35% (17 crystals), and the entropy, which lacks the spins' part, up to 22% too low (4)."}, "notes": ["The force constants are from frozen waves at 4 distinct wavevectors, on a superlattice that is at least 11 Å across.", "The LO–TO splitting is from Born charges and ε∞ found by perturbation theory with PBEsol+U, on the crystal as relaxed in PBEsol+U, with a U of 6.2 eV on Ni, so the longitudinal modes and the highest frequency are less sure than the rest.", "The optical frequencies at Γ are without the shift of the longitudinal modes.", "The sums over the modes are given whether or not the crystal survives to each temperature, and leave out anharmonicity, thermal expansion and the spins' part.", "An instability between the calculated wavevectors could be missed, as could a weak one to a uniform strain.", "The Debye temperature is that of a Debye spectrum with the same mean frequency, and can lie far from the usual one, which rests on the sound waves.", "The dispersion's lines are in the reciprocal axes of the conventional cell, and run from Γ up to the wave that doubles the primitive cell. A point with * is interpolated, which is least sure for the lowest branches, and can make a real mode imaginary. At ζ = 0 the longitudinal modes have their shift for that direction.", "Wavevectors q are in the reciprocal axes of the conventional cell.", "The remaining notes are on the crystal's structure and ground state.", "In our tests on oxides of divalent Mn or Ni, the gap in r²SCAN with a U was mostly too narrow, by up to 1.8 eV.", "r²SCAN+U can choose the wrong magnetic order, or give one to a crystal that really has none."], "structure": {"cell": {"a": 5.657, "c": 14.46}, "sites": [["Mg", "3a", 0, 0, 0], ["Ni", "3b", 0, 0, 0.5], ["Ni", "9e", 0.5, 0, 0], ["O", "6c", 0, 0, 0.2679], ["O", "18h", 0.1535, 0.8465, 0.5972]], "relaxed_in": "r²SCAN+U (U = 2.4 eV on Ni)", "starting_structure": "a calculated one from the Materials Project"}, "values": {"has_imaginary_modes": false, "highest_frequency_cm-1": 680, "optical_frequencies_at_gamma_cm-1": [186, 186, 224, 263, 290, 290, 290, 320, 320, 432, 432, 433, 433, 454, 456, 470, 470, 500, 514, 514, 529, 529, 550, 559, 559, 585, 585, 589, 589, 596, 602, 614, 633, 639, 639, 661], "highest_longitudinal_frequency_at_gamma_cm-1": 674, "frequencies_at_zone_boundary_cm-1": {"q = (0, 0, 3/2)": [72, 72, 142, 192, 192, 232, 256, 280, 280, 289, 317, 317, 430, 430, 450, 451, 451, 460, 476, 476, 511, 525, 525, 526, 526, 542, 556, 556, 579, 579, 582, 582, 595, 607, 620, 631, 632, 632, 680], "q = (0, 1/2, 1)": [91, 163, 167, 168, 200, 238, 245, 251, 264, 265, 321, 327, 382, 390, 410, 472, 474, 505, 512, 514, 529, 533, 536, 540, 542, 549, 565, 577, 579, 582, 583, 588, 594, 604, 610, 611, 631, 632, 656], "q = (1/2, 0, 1/2)": [110, 141, 171, 187, 192, 206, 218, 251, 280, 294, 310, 326, 371, 382, 415, 468, 491, 498, 512, 515, 517, 533, 537, 546, 550, 554, 558, 567, 572, 579, 591, 592, 594, 598, 607, 614, 616, 661, 673]}, "dispersion_cm-1": {"(ζ, 0, 0)": {"ζ = 0": [0, 0, 0, 186, 187, 224, 263, 290, 290, 290, 320, 320, 432, 432, 433, 438, 454, 456, 470, 470, 500, 514, 514, 529, 538, 550, 559, 585, 585, 585, 589, 596, 602, 614, 627, 633, 639, 661, 666], "ζ = 3/4*": [106, 107, 154, 180, 190, 223, 239, 248, 281, 297, 311, 330, 395, 404, 430, 458, 471, 482, 493, 501, 517, 522, 531, 533, 544, 553, 558, 568, 572, 585, 585, 589, 602, 605, 616, 618, 624, 650, 664], "ζ = 3/2": [91, 163, 167, 168, 200, 238, 245, 251, 264, 265, 321, 327, 382, 390, 410, 472, 474, 505, 512, 514, 529, 533, 536, 540, 542, 549, 565, 577, 579, 582, 583, 588, 594, 604, 610, 611, 631, 632, 656]}, "(ζ, ζ, 0)": {"ζ = 0": [0, 0, 0, 186, 187, 224, 263, 290, 290, 290, 320, 320, 432, 432, 433, 438, 454, 456, 470, 470, 500, 514, 514, 529, 538, 550, 559, 585, 585, 585, 589, 596, 602, 614, 627, 633, 639, 661, 666], "ζ = 1/3*": [115, 151, 163, 183, 208, 229, 240, 241, 277, 277, 282, 350, 364, 392, 394, 486, 496, 498, 512, 524, 526, 528, 532, 538, 545, 555, 565, 570, 574, 583, 590, 594, 598, 600, 610, 614, 623, 641, 653], "ζ = 1/2": [91, 163, 167, 168, 200, 238, 245, 251, 264, 265, 321, 327, 382, 390, 410, 472, 474, 505, 512, 514, 529, 533, 536, 540, 542, 549, 565, 577, 579, 582, 583, 588, 594, 604, 610, 611, 631, 632, 656]}, "(0, 0, ζ)": {"ζ = 0": [0, 0, 0, 186, 186, 227, 263, 290, 290, 315, 320, 320, 432, 432, 433, 433, 454, 461, 470, 470, 500, 514, 514, 529, 529, 550, 559, 559, 585, 585, 589, 589, 596, 611, 618, 633, 639, 639, 674], "ζ = 3/4*": [51, 51, 96, 188, 188, 229, 260, 286, 286, 304, 318, 318, 431, 431, 442, 442, 453, 459, 473, 473, 505, 519, 519, 528, 528, 546, 557, 557, 581, 581, 587, 587, 595, 610, 618, 633, 636, 636, 677], "ζ = 3/2": [72, 72, 142, 192, 192, 232, 256, 280, 280, 289, 317, 317, 430, 430, 450, 451, 451, 460, 476, 476, 511, 525, 525, 526, 526, 542, 556, 556, 579, 579, 582, 582, 595, 607, 620, 631, 632, 632, 680]}}, "density_of_states": {"bin_width_cm-1": 40, "percent_of_modes": [0, 1, 3, 3, 6, 4, 6, 5, 3, 4, 4, 5, 9, 15, 17, 11, 5]}, "mean_frequency_cm-1": 445, "mean_frequency_by_element_cm-1": {"Mg": 357, "Ni": 338, "O": 510}, "debye_temperature_of_the_mean_frequency_K": 854, "widest_gap_cm-1": 0, "zero_point_energy_meV_per_atom": 82.8, "vibrational_free_energy_meV_per_atom": {"50 K": 83, "100 K": 82, "200 K": 77, "298 K": 67, "600 K": 3, "1000 K": -137}, "vibrational_entropy_J_per_K_mol_atoms": {"50 K": 0.4, "100 K": 2.1, "200 K": 7.3, "298 K": 13.1, "600 K": 27.2, "1000 K": 39.1}, "isochoric_heat_capacity_J_per_K_mol_atoms": {"50 K": 1.1, "100 K": 4.2, "200 K": 11.8, "298 K": 17.0, "600 K": 22.5, "1000 K": 24.0}, "isochoric_specific_heat_at_298_K_J_per_g_K": 0.569, "mean_on_site_force_constant_N_per_m": {"Mg": 209, "Ni": 496, "O": 260}, "rms_displacement_along_one_axis_at_298_K_Å": {"Mg": 0.073, "Ni": 0.057, "O": 0.067}, "rms_displacement_along_one_axis_at_0_K_Å": {"Mg": 0.049, "Ni": 0.034, "O": 0.049}, "rms_displacement_by_axis_at_298_K_Å": {"Mg": {"c": 0.095, "perpendicular to c": 0.059}, "Ni": {"c": 0.062, "perpendicular to c": 0.055}, "O": {"c": 0.072, "perpendicular to c": 0.065}}}, "ground_state": {"method": "r²SCAN+U", "program": "dft", "energy_above_hull_meV_per_atom": 57, "magnetic_order": "antiferromagnetic"}, "notes_on_the_results": {"notes": ["The zone's boundary is listed only where a wave doubles the cell. The softest mode there has 57% of its kinetic energy on Ni and 37% on O, and moves the atoms mostly perpendicular to c.", "The spectrum has no gap wider than 6 cm⁻¹.", "The forces are those of its calculated antiferromagnetic order at 0 K."]}, "run_times": {"this_property": ["r²SCAN+U single point, 46 runs (spin-polarised): from 13 s (26 atoms, 108 k-points) to 3.5 min (52 atoms, 54 k-points) on 16 vCPUs (AMD EPYC), summing to 78 min.", "PBEsol+U single point (26 atoms, 32 k-points, spin-polarised): 26 s on 4 vCPUs (AMD EPYC).", "PBEsol+U single point (26 atoms, 196 k-points, spin-polarised): 23 s on 16 vCPUs (AMD EPYC).", "PBEsol+U relaxation (26 atoms, 32 k-points, spin-polarised, 5 steps): 11 s on 16 vCPUs (AMD EPYC).", "PBEsol+U single point with band energies, 2 runs (26 atoms, 196 k-points, spin-polarised): 23 s (bands at 26 k-points) and 26 s (bands at 47 k-points) on 16 vCPUs (AMD EPYC).", "PBEsol+U DFPT permittivity and Born charges with their ground state (26 atoms, 108 k-points, 144-point k-mesh for the field's response in a reduced basis, spin-polarised): 8.2 min on 16 vCPUs (AMD EPYC).", "phonopy, phonon spectrum and thermal properties from given force constants (13 atoms): 7 s on 4 vCPUs (AMD EPYC).", "phonopy, phonon density of states from given force constants (13 atoms): 5 s on 4 vCPUs (AMD EPYC).", "phonopy, phonon dispersion from given force constants (13 atoms): 1 s on 4 vCPUs (AMD EPYC).", "Together these used 23 vCPU-hours."]}}